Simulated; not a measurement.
{"formula": "Ba2TiO4", "space_group": "P2_1/c", "property": "refractive index and optical absorption", "method": {"name": "r²SCAN by independent particles, moved to HSE06's gap, without excitons, local fields, phonons or spin–orbit coupling", "program": "dft", "known_error": "In our tests on 54 crystals with direct gaps over 1.2 eV, it missed the refractive index measured below the gap by 3% on average, while Abbe numbers were about a quarter too high, and absorption near the edge was often only half the measured."}, "notes": ["The onsets share the error of HSE06's gap. In our tests on 35 oxides of early transition metals to which it gave over 4 eV, HSE06's gap was always wider than the measured one, mostly an edge of absorption, by 1.0 eV on average.", "The remaining notes are on the crystal's structure and ground state.", "In a wide-gap oxide of Ti, V, Nb, Ta, Mo or W, the gap in r²SCAN is typically 0 to 15% below the measured edge of absorption, by our tests."], "structure": {"cell": {"a": 6.147, "b": 7.682, "c": 11.873, "beta": 117.45}, "sites": [["Ba", "4e", 0.0252, -0.0011, 0.3007], ["Ba", "4e", 0.3069, 0.1595, 0.0744], ["Ti", "4e", 0.3434, 0.72, 0.0828], ["O", "4e", 0.1425, 0.6754, 0.6375], ["O", "4e", 0.2591, 0.6813, 0.428], ["O", "4e", 0.2791, 0.0091, 0.5656], ["O", "4e", 0.3336, 0.2397, 0.8116]], "relaxed_in": "r²SCAN", "starting_structure": "a measured one from the Crystallography Open Database"}, "values": {"refractive_index_at_long_wavelengths": 1.9, "electronic_permittivity": 3.63, "refractive_index_at_589_nm": 1.94, "refractive_index_at_589_nm_by_polarisation": {"along c": 1.92, "perpendicular to the bc plane": 1.94, "along b": 1.96}, "birefringence_at_long_wavelengths": 0.042, "birefringence_at_589_nm": 0.045, "abbe_number": 38, "onset_of_direct_absorption_at_1_per_μm_eV": 5.93, "onset_above_band_gap_eV": 0.19, "onset_of_direct_absorption_at_10_per_μm_eV": 6.27, "direct_absorption_at_589_nm_per_μm": 0, "efficiency_of_an_ideal_solar_cell_0.5_μm_thick_by_direct_absorption_percent": 0.0}, "measured": ["Measured: refractive index 1.954 (at 589 nm, greatest principal value).", "Measured: refractive index 1.891 (at 589 nm, least principal value)."], "ground_state": {"method": "r²SCAN", "program": "dft", "energy_above_hull_meV_per_atom": 0, "magnetic_order": "none"}, "notes_on_the_results": {"notes": ["Every transition is moved up by 0.95 eV, which makes the least direct gap 5.86 eV, as in HSE06. The band gap in HSE06 is 5.74 eV, and without phonons nothing is absorbed between the two.", "The transition across r²SCAN's least direct gap, at Γ, is weak: its Kane energy 2|p|²/m is 0.35 eV, as a mean over polarisations. That is summed over the 2 transitions within about 0.03 eV of the lowest. The first transition at that point whose mean Kane energy is 1 eV or more lies 0.59 eV higher.", "Some polarisation reaches 1 per μm at 5.90 eV, and at 6.08 eV all of them do, a spread of 0.18 eV.", "Up to 13 eV, the mean ε₂, smoothed, has a peak of 6.6 at 8.4 eV."]}, "run_times": {"this_property": ["HSE06 single point with band energies (28 atoms, 12 k-points, bands at 2 k-points): 3.5 min on 16 vCPUs (AMD EPYC).", "r²SCAN single point with independent-particle optics (28 atoms, 36 k-points, 159 empty bands): 33 min on 4 vCPUs (AMD EPYC).", "r²SCAN single point with independent-particle optics (28 atoms, 36 k-points, 1 k-point for the optics, 120 empty bands): 53 s on 16 vCPUs (Intel Xeon).", "Together these used 3.4 vCPU-hours."]}}